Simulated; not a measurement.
{"formula": "BaMg5Sn2", "space_group": "Immm", "property": "electric field gradients and quadrupole couplings", "method": {"name": "r²SCAN", "program": "dft", "known_error": "In our tests on 74 crystals, 83 quadrupole couplings of various elements lay typically 10% from the measured ones, and within 25% four times in five, though small ones can be far off."}, "notes": ["The gradients are for atoms at rest. Vzz is the tensor's principal value of largest size. A coupling is the size of eQVzz/h, for the isotope's tabulated quadrupole moment Q (Stone, IAEA, INDC(NDS)-0833, 2021). A site's number counts its element's sites in the structure's order.", "Spin–orbit coupling is left out, which can move the gradients at and beside Sn. In our tests it moved some heavy elements' by next to nothing, and Bi's in Bi₂Se₃ by over half."], "caution": "Some of these results are doubtful; see the notes after them.", "values": {"sites": {"Ba": {"Vzz_1e21_V_per_m2": 6.63, "asymmetry": 0.01, "isotope": "137Ba", "quadrupole_coupling_size_MHz": 37.9, "highest_NQR_line_MHz": 18.9}, "Mg1": {"Vzz_1e21_V_per_m2": -1.31, "asymmetry": 0.35, "Vzz_axis": "along c (towards a neighbouring Sn)", "isotope": "25Mg", "quadrupole_coupling_size_MHz": 6.28, "highest_NQR_line_MHz": 1.84}, "Mg2": {"Vzz_1e21_V_per_m2": 0.52, "asymmetry": 0.1, "Vzz_axis": "along a", "isotope": "25Mg", "quadrupole_coupling_size_MHz": 2.51, "highest_NQR_line_MHz": 0.75}, "Sn": {"Vzz_1e21_V_per_m2": -2.86, "asymmetry": 0.09}}}, "structure": {"cell": {"a": 4.615, "b": 8.453, "c": 11.25}, "sites": [["Ba", "2a", 0, 0, 0], ["Mg", "2d", 0.5, 0, 0.5], ["Mg", "8l", 0, 0.1808, 0.3565], ["Sn", "4j", 0.5, 0, 0.2448]], "relaxed_in": "r²SCAN", "starting_structure": "a calculated one from the Alexandria database"}, "ground_state": {"method": "r²SCAN", "program": "dft", "energy_above_hull_meV_per_atom": 23, "magnetic_order": "none"}, "notes_on_the_results": {"notes": ["At Ba and Sn, a coarser mesh of k-points may change the gradient by up to a quarter, or by 0.04 × 10²¹ V/m² where it is small."]}, "run_times": {"this_property": ["r²SCAN single point with electric field gradients, 2 runs (8 atoms): 11 s (864 k-points) and 17 s (2,160 k-points) on 16 vCPUs (AMD EPYC)."]}}